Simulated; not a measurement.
{"formula": "Zr3Zn2Al", "space_group": "Cmmm", "property": "orbital make-up of the electronic states", "method": {"name": "r²SCAN, with Löwdin's projections of the states", "program": "our DFT code", "known_error": "In our tests on 61 crystals, our DFT code and VASP agreed within 0.05 eV on a centre and 1 point on a share nine times in ten, but another choice of orbitals often changes a share by 10 to 60% of itself, and typically moves a centre by 0.1 eV, or by 0.3 for an early metal's d and 0.7 for a metal's p."}, "notes": ["Our DFT code projects the states on free atoms' orbitals, made orthogonal by Löwdin's method, and our own script averages over energy, so counts and shares are approximate.", "A shell's centre is the mean energy of the middle 80% of its filled states, over all its element's atoms, and its marks are the means around their 10% and 90% points. Its count includes its share of the bonds, so a formally empty shell has one too.", "In our tests against measurement (in arXiv:1505.05245 and arXiv:2007.11150), r²SCAN put the d states of Zn and Cd 1.6 to 3.2 eV too high.", "Energies are from the Fermi level, and states are counted down to −17 eV. A shell may have gaps between its marks, so its centre is a mean and needn't be a level. Weight in a distant band can pull a mark far out, and the centre too.", "Densities of states are of both spins, and are converged to about 5%, except beside narrow peaks and in dips. Those at the Fermi level are averaged over about 0.1 eV, so beside a steep edge they take in its tail.", "The rest of the states lies in shells that aren't named, such as most elements' outer s, or in no orbital, as between the atoms. Most metals' empty p shells aren't projected on, so their neighbours' counts and shares take in part of that weight."], "values": {"filled_shells": {"Zr 4d": {"electrons_per_atom": 3.4, "centre_eV": -1.97, "lower_mark_eV": -5.1, "upper_mark_eV": -0.5}, "Zn 3d": {"electrons_per_atom": 9.9, "centre_eV": -7.5, "lower_mark_eV": -7.6, "upper_mark_eV": -7.3}, "Al 3p": {"electrons_per_atom": 2.5, "centre_eV": -2.73, "lower_mark_eV": -5.8, "upper_mark_eV": -0.9}}, "states_at_the_fermi_level_per_eV_per_atom": 0.56, "mean_states_per_eV_per_atom_in_ranges_from_the_fermi_level": {"−1.5 to 0 eV": 0.68, "−0.3 to 0 eV": 0.44, "0 to 0.3 eV": 0.75, "0 to 1.5 eV": 0.82}, "shares_at_the_fermi_level_percent": {"Zr 4d": 85, "Al 3p": 4, "Zn 3d": 1, "the rest": 11}, "states_at_the_fermi_level_per_eV_per_atom_of_its_element": {"Zr 4d": 0.94, "Zn 3d": 0.009, "Al 3p": 0.13}}, "structure": {"cell": {"a": 4.867, "b": 14.549, "c": 3.169}, "sites": [["Zr", "2a", 0, 0, 0], ["Zr", "4i", 0, 0.3307, 0], ["Zn", "4j", 0, 0.1666, 0.5], ["Al", "2c", 0.5, 0, 0.5]], "relaxed_in": "r²SCAN", "starting_structure": "a calculated one from the Alexandria database"}, "ground_state": {"method": "r²SCAN", "program": "our DFT code", "energy_above_hull_meV_per_atom": 71, "magnetic_order": "none"}, "notes_on_the_results": {"notes": ["Within 1.5 eV of the Fermi level the density of states, per eV and atom and averaged over about 0.1 eV, is highest (1.07) at −1.05 eV. It stays above half of that from −2.78 to −0.63 eV, which reaches beyond those 1.5 eV. Within 1.5 eV of the Fermi level it is lowest (0.38) at −0.30 eV."]}, "run_times": {"this_property": ["Our DFT code, r²SCAN single point with density of states (6 atoms, 704 k-points, 4,116-point k-mesh for the density of states): 17 s on 16 vCPUs (AMD EPYC)."]}}